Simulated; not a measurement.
{"formula": "V2AuSn", "space_group": "I4/mmm", "property": "electric field gradients and quadrupole couplings", "method": {"name": "r²SCAN", "program": "dft", "known_error": "These runs use the DFT code's usual PAW data, as the ground state did."}, "notes": ["The gradients are for atoms at rest. Vzz is the tensor's principal value of largest size. A coupling is the size of eQVzz/h, for the isotope's tabulated quadrupole moment Q (Stone, IAEA, INDC(NDS)-0833, 2021).", "Spin–orbit coupling is left out, which can move the gradients at and beside Au and Sn. In our tests it moved some heavy elements' by next to nothing, and Bi's in Bi₂Se₃ by over half.", "The gradients are those of the magnetic state, whose order, uneven filling of the orbitals or slight distortion can give a site a gradient or an asymmetry that the structure's symmetry forbids. Where it makes a site's atoms differ, the largest is given. An NQR line leaves out the hyperfine field of that order, which would split it.", "The remaining notes are on the crystal's structure and ground state.", "r²SCAN can give a metal moments that are too large, or that the real one lacks, and can choose the wrong order.", "r²SCAN's large moments on V made several metals' volumes over 5% too large in our tests."], "caution": "Some of these results are doubtful; see the notes after them.", "structure": {"cell": {"a": 4.013, "c": 8.379}, "sites": [["V", "4d", 0, 0.5, 0.25], ["Au", "2a", 0, 0, 0], ["Sn", "2b", 0, 0, 0.5]], "relaxed_in": "r²SCAN", "starting_structure": "a calculated one from the Alexandria database"}, "values": {"sites": {"V": {"Vzz_1e21_V_per_m2": -1.15, "asymmetry": 0.0, "isotope": "51V", "quadrupole_coupling_size_MHz": 1.45, "highest_NQR_line_MHz": 0.311}, "Au": {"Vzz_1e21_V_per_m2": -23.0, "asymmetry": 0.0, "Vzz_axis": "along c", "isotope": "197Au", "quadrupole_coupling_size_MHz": 304, "highest_NQR_line_MHz": 152}, "Sn": {"Vzz_1e21_V_per_m2": -14.6, "asymmetry": 0.0}}}, "ground_state": {"method": "r²SCAN", "program": "dft", "energy_above_hull_meV_per_atom": 0, "magnetic_order": "antiferromagnetic"}, "notes_on_the_results": {"notes": ["By Löwdin's projections in the DFT code, Au's d orbitals hold 9.58 electrons, and dxy + dx²−y² − (dxz + dyz)/2 − dz² is 0.00, with z along the axis of Vzz. These counts move charge from anions to cations, so they compare only between sites with like neighbours, and to about 0.03 electron. A positive imbalance makes Vzz more positive, but uneven p orbitals, which aren't counted, often outweigh it.", "The gradient at Au is less sure than the known error says. Those of linear gold(I) were 11 to 38% too small, and those of square-planar gold(III) up to 1.9 mm/s off, most of all where the measured one is near zero.", "At V and Sn, a coarser mesh of k-points may change the gradient by up to a quarter, or by 0.04 × 10²¹ V/m² where it is small."]}, "run_times": {"this_property": ["r²SCAN single point with electric field gradients (4 atoms, 16,000 k-points, spin-polarised): 2.6 min on 16 vCPUs (Intel Xeon).", "r²SCAN single point with electric field gradients on a coarser k-mesh as a check (4 atoms, 6,400 k-points, spin-polarised): 3.7 min on 4 vCPUs (Intel Xeon).", "r²SCAN single point (4 atoms, 3,200 k-points, spin-polarised): 2.6 min on 4 vCPUs (Intel Xeon).", "Together these used 66 vCPU-minutes."]}}